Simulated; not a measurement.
{"series": "Selective deposition: each inhibitor on bare amorphous Al₂O₃", "what_changes": "the inhibitor", "about": "These values are gathered from the members' own records, and the series may have further members that aren't given here. A pair of members is compared in the methods that have both. The methods disagree on it if two put it in opposite orders, each by more than any stated margin, and it's otherwise too close to tell if one is within that margin. Signs are counted likewise. A percentage is null where the mean size is within the margin. Agreement between methods doesn't show that they're right.", "quantities": [{"quantity": "the whole molecule's adsorption energy, in eV", "methods_and_checks": ["Plane-wave PAW DFT on slabs in the DFT code. Learned potentials proposed the structures, r²SCAN+rVV10 converged them, and any other method is a single point on those. Energies have no zero-point terms. The fastest of the searched reactions is taken for each member, by transition-state theory at 250 °C and 10 Pa, so its sort can change along the series. No rate can exceed the gas's collisions with a site. A star marks what is bound to the surface, and an amorphous face is one small patch, whose sites may not be typical. A product can fall back until its by-product leaves, or until a further step uses it up, which is assumed to take a second. An H atom that splits off an arriving molecule on a metal is assumed not to return. This method's transition states missed our check against measurements: r²SCAN+rVV10 put 18 of 19, mostly of small molecules on silicon and metals, lower against the gas than experiments do, and was off by 0.38 eV on average (76% of their mean size, or 3.7 decades in a rate at 250 °C), and rev-vdW-DF2 by 0.30 eV (59%). A second check judged r²SCAN+rVV10's mean errors by pass marks that we fixed beforehand. Its measurements are mostly of small molecules, and its desorptions mostly of weakly bound ones, near 200 K. The 55 free-energy barriers to desorption from metals were 22% off, mostly too high, which passes, but is no better than guessing one value for all (rev-vdW-DF2 was 30% off, mostly too low, and misses). Without Au and Ag r²SCAN+rVV10's error is 32%, which would miss. The 31 on bare oxides and graphite were 18% off, which passes (rev-vdW-DF2 was 29% off, and misses). The 20 prefactors of desorption were 1.5 decades off, mostly too high, which only just passes, but is no better than guessing one value for all. The 16 free-energy barriers to a first reaction on metals were 26% off, mostly too low, which misses (rev-vdW-DF2 was 26% off, mostly too low, and misses). The 14 free-energy barriers to a layer's decomposition on metals were 51% off, mostly too high, which misses, and is no better than guessing one value for all (rev-vdW-DF2 was 50% off, and misses). The worst was four times too high, in a perfect layer that left its fragments no free site, and 3 more layers gave no value. The 10 chances that a precursor reacts at a collision were 4.2 decades off, too high in 8, which misses, and is no better than guessing one value for all (rev-vdW-DF2 was 4.0 decades off, too high in 8, and misses). About half of those references are our estimates from the dose that saturates a face, whereas the calculation is for its best site. The 12 chances that H₂ or CH₄ reacts at a collision with a metal were 1.6 decades off, too high in 12, which passes (rev-vdW-DF2 was 1.0 decades off, too high in 10, and passes). The 43 full layers' densities were 27% off, which misses. On metals the outcome was right for 42 of 43 molecules that react on heating, and 18 of 27 that leave whole, which misses. Another 5 of its slowest cases hadn't ended. No rate was checked for a precursor of Mo, Ru or Hf, on a native oxide, or for any precursor on a layer. These are calculated steps on ideal slabs, and no forecast of whether or where a film grows, even where the methods agree. A rule that we built on such steps called 22 of 50 published cases of selective deposition rightly (44%), where always saying “no selectivity” gets 25."], "members": [{"member": "SiMe₃(NMe₂) [(dimethylamino)trimethylsilane]", "r²SCAN+rVV10": -1.95, "rev-vdW-DF2": -1.76, "optB88-vdW": -1.96, "HSE06-D3(BJ)": -1.98, "ωB97M-V": -1.99}, {"member": "aniline", "r²SCAN+rVV10": -1.79, "rev-vdW-DF2": -1.62, "optB88-vdW": -1.82, "HSE06-D3(BJ)": -1.87, "ωB97M-V": -1.88}], "agreement": {"margin": 0.03, "all methods": {"on_each_member's_sign": {"agree": 2, "disagree": 0}, "on_each_pair's_order": {"agree": 1, "disagree": 0}}, "rev-vdW-DF2 against r²SCAN+rVV10": {"on_each_member's_sign": {"agree": 2, "disagree": 0}, "on_each_pair's_order": {"agree": 1, "disagree": 0}, "mean_difference": 0.18, "mean_absolute_difference_as_percent_of_the_mean_size": 9.6, "mean_absolute_difference_in_changes_between_members_as_percent_of_their_mean_size": 12.5}, "optB88-vdW against r²SCAN+rVV10": {"on_each_member's_sign": {"agree": 2, "disagree": 0}, "on_each_pair's_order": {"agree": 1, "disagree": 0}, "mean_difference": -0.02, "mean_absolute_difference_as_percent_of_the_mean_size": 1.1, "mean_absolute_difference_in_changes_between_members_as_percent_of_their_mean_size": 12.5}, "HSE06-D3(BJ) against r²SCAN+rVV10": {"on_each_member's_sign": {"agree": 2, "disagree": 0}, "on_each_pair's_order": {"agree": 1, "disagree": 0}, "mean_difference": -0.055, "mean_absolute_difference_as_percent_of_the_mean_size": 2.9, "mean_absolute_difference_in_changes_between_members_as_percent_of_their_mean_size": 31.3}, "ωB97M-V against r²SCAN+rVV10": {"on_each_member's_sign": {"agree": 2, "disagree": 0}, "on_each_pair's_order": {"agree": 1, "disagree": 0}, "mean_difference": -0.065, "mean_absolute_difference_as_percent_of_the_mean_size": 3.5, "mean_absolute_difference_in_changes_between_members_as_percent_of_their_mean_size": 31.2}}}, {"quantity": "the energy of the fastest reaction's top, from the reactants, in eV", "methods_and_checks": ["Plane-wave PAW DFT on slabs in the DFT code. Learned potentials proposed the structures, r²SCAN+rVV10 converged them, and any other method is a single point on those. Energies have no zero-point terms. The fastest of the searched reactions is taken for each member, by transition-state theory at 250 °C and 10 Pa, so its sort can change along the series. No rate can exceed the gas's collisions with a site. A star marks what is bound to the surface, and an amorphous face is one small patch, whose sites may not be typical. A product can fall back until its by-product leaves, or until a further step uses it up, which is assumed to take a second. An H atom that splits off an arriving molecule on a metal is assumed not to return. This method's transition states missed our check against measurements: r²SCAN+rVV10 put 18 of 19, mostly of small molecules on silicon and metals, lower against the gas than experiments do, and was off by 0.38 eV on average (76% of their mean size, or 3.7 decades in a rate at 250 °C), and rev-vdW-DF2 by 0.30 eV (59%). A second check judged r²SCAN+rVV10's mean errors by pass marks that we fixed beforehand. Its measurements are mostly of small molecules, and its desorptions mostly of weakly bound ones, near 200 K. The 55 free-energy barriers to desorption from metals were 22% off, mostly too high, which passes, but is no better than guessing one value for all (rev-vdW-DF2 was 30% off, mostly too low, and misses). Without Au and Ag r²SCAN+rVV10's error is 32%, which would miss. The 31 on bare oxides and graphite were 18% off, which passes (rev-vdW-DF2 was 29% off, and misses). The 20 prefactors of desorption were 1.5 decades off, mostly too high, which only just passes, but is no better than guessing one value for all. The 16 free-energy barriers to a first reaction on metals were 26% off, mostly too low, which misses (rev-vdW-DF2 was 26% off, mostly too low, and misses). The 14 free-energy barriers to a layer's decomposition on metals were 51% off, mostly too high, which misses, and is no better than guessing one value for all (rev-vdW-DF2 was 50% off, and misses). The worst was four times too high, in a perfect layer that left its fragments no free site, and 3 more layers gave no value. The 10 chances that a precursor reacts at a collision were 4.2 decades off, too high in 8, which misses, and is no better than guessing one value for all (rev-vdW-DF2 was 4.0 decades off, too high in 8, and misses). About half of those references are our estimates from the dose that saturates a face, whereas the calculation is for its best site. The 12 chances that H₂ or CH₄ reacts at a collision with a metal were 1.6 decades off, too high in 12, which passes (rev-vdW-DF2 was 1.0 decades off, too high in 10, and passes). The 43 full layers' densities were 27% off, which misses. On metals the outcome was right for 42 of 43 molecules that react on heating, and 18 of 27 that leave whole, which misses. Another 5 of its slowest cases hadn't ended. No rate was checked for a precursor of Mo, Ru or Hf, on a native oxide, or for any precursor on a layer. These are calculated steps on ideal slabs, and no forecast of whether or where a film grows, even where the methods agree. A rule that we built on such steps called 22 of 50 published cases of selective deposition rightly (44%), where always saying “no selectivity” gets 25."], "members": [{"member": "SiMe₃(NMe₂) [(dimethylamino)trimethylsilane]", "note": "SiMe₃(NMe₂) → SiMe₃* + NMe₂*.", "r²SCAN+rVV10": -1.53, "rev-vdW-DF2": -1.33, "optB88-vdW": -1.52, "HSE06-D3(BJ)": -1.63, "ωB97M-V": -1.55}, {"member": "aniline", "note": "aniline → NHPh* + H*, by N–H scission.", "r²SCAN+rVV10": -0.89, "rev-vdW-DF2": -0.77, "optB88-vdW": -0.83, "HSE06-D3(BJ)": -0.92, "ωB97M-V": -0.76}], "agreement": {"margin": 0.03, "all methods": {"on_each_member's_sign": {"agree": 2, "disagree": 0}, "on_each_pair's_order": {"agree": 1, "disagree": 0}}, "rev-vdW-DF2 against r²SCAN+rVV10": {"on_each_member's_sign": {"agree": 2, "disagree": 0}, "on_each_pair's_order": {"agree": 1, "disagree": 0}, "mean_difference": 0.16, "mean_absolute_difference_as_percent_of_the_mean_size": 13.2, "mean_absolute_difference_in_changes_between_members_as_percent_of_their_mean_size": 12.5}, "optB88-vdW against r²SCAN+rVV10": {"on_each_member's_sign": {"agree": 2, "disagree": 0}, "on_each_pair's_order": {"agree": 1, "disagree": 0}, "mean_difference": 0.035, "mean_absolute_difference_as_percent_of_the_mean_size": 2.9, "mean_absolute_difference_in_changes_between_members_as_percent_of_their_mean_size": 7.8}, "HSE06-D3(BJ) against r²SCAN+rVV10": {"on_each_member's_sign": {"agree": 2, "disagree": 0}, "on_each_pair's_order": {"agree": 1, "disagree": 0}, "mean_difference": -0.065, "mean_absolute_difference_as_percent_of_the_mean_size": 5.4, "mean_absolute_difference_in_changes_between_members_as_percent_of_their_mean_size": 10.9}, "ωB97M-V against r²SCAN+rVV10": {"on_each_member's_sign": {"agree": 2, "disagree": 0}, "on_each_pair's_order": {"agree": 1, "disagree": 0}, "mean_difference": 0.055, "mean_absolute_difference_as_percent_of_the_mean_size": 6.2, "mean_absolute_difference_in_changes_between_members_as_percent_of_their_mean_size": 23.4}}}, {"quantity": "the fastest reaction's barrier from the bound molecule, in eV", "methods_and_checks": ["Plane-wave PAW DFT on slabs in the DFT code. Learned potentials proposed the structures, r²SCAN+rVV10 converged them, and any other method is a single point on those. Energies have no zero-point terms. The fastest of the searched reactions is taken for each member, by transition-state theory at 250 °C and 10 Pa, so its sort can change along the series. No rate can exceed the gas's collisions with a site. A star marks what is bound to the surface, and an amorphous face is one small patch, whose sites may not be typical. A product can fall back until its by-product leaves, or until a further step uses it up, which is assumed to take a second. An H atom that splits off an arriving molecule on a metal is assumed not to return. This method's transition states missed our check against measurements: r²SCAN+rVV10 put 18 of 19, mostly of small molecules on silicon and metals, lower against the gas than experiments do, and was off by 0.38 eV on average (76% of their mean size, or 3.7 decades in a rate at 250 °C), and rev-vdW-DF2 by 0.30 eV (59%). A second check judged r²SCAN+rVV10's mean errors by pass marks that we fixed beforehand. Its measurements are mostly of small molecules, and its desorptions mostly of weakly bound ones, near 200 K. The 55 free-energy barriers to desorption from metals were 22% off, mostly too high, which passes, but is no better than guessing one value for all (rev-vdW-DF2 was 30% off, mostly too low, and misses). Without Au and Ag r²SCAN+rVV10's error is 32%, which would miss. The 31 on bare oxides and graphite were 18% off, which passes (rev-vdW-DF2 was 29% off, and misses). The 20 prefactors of desorption were 1.5 decades off, mostly too high, which only just passes, but is no better than guessing one value for all. The 16 free-energy barriers to a first reaction on metals were 26% off, mostly too low, which misses (rev-vdW-DF2 was 26% off, mostly too low, and misses). The 14 free-energy barriers to a layer's decomposition on metals were 51% off, mostly too high, which misses, and is no better than guessing one value for all (rev-vdW-DF2 was 50% off, and misses). The worst was four times too high, in a perfect layer that left its fragments no free site, and 3 more layers gave no value. The 10 chances that a precursor reacts at a collision were 4.2 decades off, too high in 8, which misses, and is no better than guessing one value for all (rev-vdW-DF2 was 4.0 decades off, too high in 8, and misses). About half of those references are our estimates from the dose that saturates a face, whereas the calculation is for its best site. The 12 chances that H₂ or CH₄ reacts at a collision with a metal were 1.6 decades off, too high in 12, which passes (rev-vdW-DF2 was 1.0 decades off, too high in 10, and passes). The 43 full layers' densities were 27% off, which misses. On metals the outcome was right for 42 of 43 molecules that react on heating, and 18 of 27 that leave whole, which misses. Another 5 of its slowest cases hadn't ended. No rate was checked for a precursor of Mo, Ru or Hf, on a native oxide, or for any precursor on a layer. These are calculated steps on ideal slabs, and no forecast of whether or where a film grows, even where the methods agree. A rule that we built on such steps called 22 of 50 published cases of selective deposition rightly (44%), where always saying “no selectivity” gets 25."], "members": [{"member": "SiMe₃(NMe₂) [(dimethylamino)trimethylsilane]", "note": "SiMe₃(NMe₂) → SiMe₃* + NMe₂*.", "r²SCAN+rVV10": 0.42, "rev-vdW-DF2": 0.43, "optB88-vdW": 0.44, "HSE06-D3(BJ)": 0.35, "ωB97M-V": 0.44}, {"member": "aniline", "note": "aniline → NHPh* + H*, by N–H scission.", "r²SCAN+rVV10": 0.91, "rev-vdW-DF2": 0.85, "optB88-vdW": 0.99, "HSE06-D3(BJ)": 0.95, "ωB97M-V": 1.12}], "agreement": {"margin": 0.03, "all methods": {"on_each_member's_sign": {"agree": 2, "disagree": 0}, "on_each_pair's_order": {"agree": 1, "disagree": 0}}, "rev-vdW-DF2 against r²SCAN+rVV10": {"on_each_member's_sign": {"agree": 2, "disagree": 0}, "on_each_pair's_order": {"agree": 1, "disagree": 0}, "mean_difference": -0.025, "mean_absolute_difference_as_percent_of_the_mean_size": 5.3, "mean_absolute_difference_in_changes_between_members_as_percent_of_their_mean_size": 14.3}, "optB88-vdW against r²SCAN+rVV10": {"on_each_member's_sign": {"agree": 2, "disagree": 0}, "on_each_pair's_order": {"agree": 1, "disagree": 0}, "mean_difference": 0.05, "mean_absolute_difference_as_percent_of_the_mean_size": 7.5, "mean_absolute_difference_in_changes_between_members_as_percent_of_their_mean_size": 12.2}, "HSE06-D3(BJ) against r²SCAN+rVV10": {"on_each_member's_sign": {"agree": 2, "disagree": 0}, "on_each_pair's_order": {"agree": 1, "disagree": 0}, "mean_difference": -0.015, "mean_absolute_difference_as_percent_of_the_mean_size": 8.3, "mean_absolute_difference_in_changes_between_members_as_percent_of_their_mean_size": 22.4}, "ωB97M-V against r²SCAN+rVV10": {"on_each_member's_sign": {"agree": 2, "disagree": 0}, "on_each_pair's_order": {"agree": 1, "disagree": 0}, "mean_difference": 0.115, "mean_absolute_difference_as_percent_of_the_mean_size": 17.3, "mean_absolute_difference_in_changes_between_members_as_percent_of_their_mean_size": 38.8}}}]}